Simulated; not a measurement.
{"material": "amorphous SiO₂/largely crystalline HfO₂ with an oxide layer of 75% Al and 25% Ag", "family": "dipole layers between amorphous silica and largely crystalline hafnia", "design": {"dopant": "Al", "codopant": "Ag", "share": 25}, "added_cations_1e14_per_cm2": {"Ag": 1.81, "Al": 5.44}, "method": "Learned potentials made this structure. NEP89 quenched the two films, and PET-MAD relaxed them, and then, with every mass set to 25 u, melted the middle of the stack at 5000 K, held it at 3200 K for 4.5 ps, cooled it to 1400 K in 9 ps and then to 100 K, and relaxed it. r²SCAN at 500 eV (PAW, Γ point, dipole correction) then relaxed it for up to 12 steps, towards 0.12 eV/Å. Atoms tagged 0 stayed where the potentials put them, and those tagged 2 moved as one body. The undoped stacks' and crystalline oxides' values were calculated beforehand in the DFT code, with the same PAW files. A threshold shift is the vacuum step of a blank, which is the same stack with a layer of HfO₂, less this stack's.", "check_against_measurements": "This method missed its check: for six elements, differences between mean shifts were 0.32 V off, where 0.25 was allowed and predicting no change gives 0.44. That supports a large change's direction, and not its size. The other quantities are unchecked. No measured shift was compared for Ag. Measured with Al alone, in other stacks: +40 mV for each 10¹⁴/cm² (Suarez-Segovia et al., IEEE Electron Device Letters), and +0.12 V for 0.56 nm of its oxide (Zheng et al., IEEE Transactions on Electron Devices, 2022).", "limits": "There is no silicon channel, gate metal or fixed charge, and the layer was put at the interface by hand. The potentials have no explicit long-range electrostatics. PET-MAD's energies favour large dipoles more than r²SCAN's do, so it probably exaggerates differences between layers. The slab's free faces can set its gap. The melt's height is fixed by an assumed volume for each oxide, which the added thickness mostly repeats.", "note": "This is one small glass. Its step scatters from glass to glass by 0.6 to 1.2 V, depending on the layer, so only the mean of many is a prediction. A state's shares are as the DFT code divides it among the atoms, and another division would give other shares.", "zero_of_the_shifts": "The blank only adds HfO₂ to HfO₂, which should shift nothing, yet its vacuum step lies 0.26 ± 0.05 V from that of the stack with no layer, for an unknown cause. So the zero of these shifts is unsure by about that much, and those from the blank were mostly more negative than the measured ones.", "threshold_shift_of_all_cells_V": {"mean": -0.353, "standard_error": 0.078, "cells": 125, "mean_from_the_stack_with_no_layer": -0.095}, "r2SCAN": {"vacuum_step_hafnia_less_silica_eV": -0.869, "slab_gap_eV": 3.71, "highest_filled_state_shares": {"O": 0.54, "Si": 0.0, "Hf": 0.03, "Al": 0.0, "Ag": 0.43}, "lowest_empty_state_shares": {"O": 0.53, "Si": 0.06, "Hf": 0.19, "Al": 0.05, "Ag": 0.17}, "threshold_shift_V": -0.775, "largest_force_left_eV_per_angstrom": 0.08, "dopants": {"Ag": {"effective_coordination_number": 2.8, "oxygen_bond_angstrom": 2.226, "share_of_its_oxygens_on_Si": 0.5, "share_of_its_oxygens_on_Hf": 0.83}, "Al": {"effective_coordination_number": 4.06, "oxygen_bond_angstrom": 1.78, "share_of_its_oxygens_on_Si": 0.52, "share_of_its_oxygens_on_Hf": 0.57}}, "Si_O_Si_bridges": 39, "oxygens_on_one_Si": 17, "O_O_bonds": 0}, "structure_from_the_learned_potentials": {"cell_angstrom": [10.5, 10.5, 29.0], "elements": "O O O O O O Si Si Si O O O Si O Si Si Si Si O O O O O Si O O O Si O O Si O O O Si O O O Si O O Si O O O O O Si Si O Si O O O O O Si O O Si O Si O Si Si Si O O Si O O O O Hf Hf O Hf Hf O O Hf O O O Hf O O O O O O O Hf O Hf O O O O O Hf Hf O O O Hf Hf Hf O Hf O Hf O O O Hf O Hf O O O O O Hf O O O O O Hf O O Hf O Hf O O O Hf O O Hf Hf O Al Al Al Al O O O O O Al O O O Ag O Al O Ag", "tags": "110011000000110100011000011101011011011011000001000010111000010101010111122221121222212121222121212221222112111121121212212111122212111111112212111111111111111111", "positions_angstrom": [[9.807, 5.937, 13.213], [2.831, 4.87, 10.244], [2.245, 6.961, 6.212], [9.739, 0.756, 5.426], [1.236, 0.718, 11.604], [6.432, 10.225, 10.709], [4.377, 3.445, 6.993], [8.325, 4.834, 6.774], [2.793, 5.748, 7.14], [3.972, 4.904, 6.361], [1.731, 2.239, 9.064], [9.006, 8.667, 5.753], [7.291, 0.111, 16.401], [8.031, 9.471, 15.558], [6.05, 4.673, 9.002], [7.625, 0.327, 11.636], [5.438, 9.182, 6.83], [8.047, 7.608, 6.55], [8.058, 1.578, 7.196], [2.596, 2.621, 11.625], [3.679, 7.021, 11.29], [2.16, 9.079, 7.963], [0.265, 2.458, 7.002], [9.608, 6.411, 8.785], [4.755, 3.789, 8.554], [6.967, 3.805, 9.99], [3.136, 4.781, 12.786], [10.491, 10.174, 11.306], [3.973, 8.956, 6.154], [5.616, 3.79, 12.246], [6.451, 1.424, 7.074], [7.28, 1.891, 11.854], [9.445, 3.888, 14.973], [10.213, 9.863, 7.633], [9.668, 5.184, 11.786], [0.591, 4.354, 11.648], [1.187, 9.284, 5.555], [5.44, 5.924, 9.807], [4.469, 3.593, 13.369], [9.506, 5.06, 7.886], [9.491, 6.043, 10.396], [9.608, 5.513, 14.797], [5.422, 9.258, 8.473], [1.712, 4.614, 7.612], [3.032, 2.526, 6.88], [6.487, 8.022, 6.423], [5.645, 2.652, 6.362], [3.828, 6.128, 9.935], [9.346, 2.083, 6.336], [3.34, 6.514, 8.453], [2.411, 8.58, 6.427], [6.914, 4.845, 7.621], [7.852, 10.131, 13.04], [8.411, 7.38, 8.159], [0.653, 9.366, 10.102], [9.088, 0.302, 10.853], [2.173, 4.15, 11.495], [0.404, 7.352, 8.556], [8.251, 6.157, 5.837], [1.647, 2.975, 7.634], [6.047, 0.08, 6.27], [3.226, 6.609, 12.803], [5.942, 1.275, 8.607], [7.061, 3.428, 11.547], [10.173, 9.781, 6.012], [5.367, 0.04, 9.51], [8.738, 3.546, 5.852], [3.904, 0.432, 10.089], [0.667, 8.96, 8.576], [3.836, 2.15, 13.68], [10.343, 9.273, 12.635], [2.222, 9.878, 14.022], [5.304, 6.481, 16.564], [2.095, 4.626, 22.042], [9.092, 4.62, 22.048], [0.343, 0.485, 21.751], [0.349, 7.21, 23.144], [7.16, 8.579, 19.437], [5.612, 9.794, 19.984], [7.346, 5.735, 21.763], [9.348, 0.301, 18.303], [7.346, 0.486, 21.757], [5.598, 6.066, 23.575], [0.328, 3.206, 21.559], [3.845, 1.957, 23.143], [9.146, 9.397, 19.896], [2.093, 0.817, 23.56], [2.207, 2.124, 19.646], [5.592, 3.254, 23.528], [5.453, 7.385, 19.369], [2.104, 8.51, 23.507], [3.862, 8.459, 21.555], [0.34, 1.958, 23.142], [0.236, 6.091, 15.828], [3.853, 7.212, 23.143], [1.05, 3.804, 17.438], [9.099, 8.507, 23.52], [7.792, 7.233, 18.088], [2.099, 6.07, 23.566], [2.087, 3.256, 23.509], [5.599, 9.871, 22.039], [0.598, 8.294, 19.407], [9.095, 0.812, 23.568], [3.848, 0.486, 21.748], [5.603, 8.508, 23.518], [7.46, 3.19, 19.468], [1.99, 1.267, 13.532], [5.598, 4.621, 22.051], [4.206, 6.854, 14.007], [3.903, 3.193, 19.378], [0.067, 6.649, 18.346], [5.906, 5.771, 18.233], [5.59, 0.811, 23.566], [10.423, 9.152, 17.716], [2.056, 9.618, 19.949], [7.342, 1.958, 23.15], [3.912, 4.959, 18.38], [9.094, 9.871, 22.041], [1.619, 2.529, 15.084], [9.102, 6.064, 23.572], [3.853, 3.207, 21.562], [0.283, 1.512, 17.635], [3.85, 5.734, 21.758], [10.185, 2.234, 15.816], [1.789, 4.658, 19.801], [5.754, 4.393, 19.982], [5.534, 1.991, 18.934], [9.086, 3.255, 23.526], [7.341, 3.204, 21.565], [2.097, 9.876, 22.035], [9.046, 1.786, 19.556], [0.345, 5.732, 21.757], [3.882, 8.82, 19.383], [8.321, 6.29, 15.409], [0.484, 2.989, 19.371], [9.114, 4.28, 19.928], [10.264, 8.552, 14.988], [7.182, 4.234, 17.813], [1.9, 5.642, 17.985], [2.804, 5.112, 16.074], [0.343, 8.457, 21.558], [7.351, 7.212, 23.15], [9.426, 7.464, 16.681], [7.352, 8.456, 21.56], [1.024, 8.536, 13.773], [9.177, 9.797, 14.161], [2.49, 3.382, 16.374], [4.3, 5.789, 15.394], [3.637, 2.42, 17.253], [10.274, 0.864, 14.361], [5.87, 0.766, 16.165], [7.411, 10.059, 17.975], [4.044, 10.043, 17.814], [2.478, 1.379, 10.333], [8.377, 4.234, 12.043], [2.47, 7.472, 18.694], [1.769, 7.16, 13.063], [3.17, 9.717, 15.923], [8.45, 1.308, 16.57], [4.815, 1.123, 17.533], [4.963, 4.28, 14.719], [7.06, 4.052, 15.584]]}, "structure_after_r2SCAN": {"cell_angstrom": [10.5, 10.5, 29.0], "elements": "O O O O O O Si Si Si O O O Si O Si Si Si Si O O O O O Si O O O Si O O Si O O O Si O O O Si O O Si O O O O O Si Si O Si O O O O O Si O O Si O Si O Si Si Si O O Si O O O O Hf Hf O Hf Hf O O Hf O O O Hf O O O O O O O Hf O Hf O O O O O Hf Hf O O O Hf Hf Hf O Hf O Hf O O O Hf O Hf O O O O O Hf O O O O O Hf O O Hf O Hf O O O Hf O O Hf Hf O Al Al Al Al O O O O O Al O O O Ag O Al O Ag", "tags": "110011000000110100011000011101011011011011000001000010111000010101010111122221121222212121222121212221222112111121121212212111122212111111112212111111111111111111", "positions_angstrom": [[9.82, 6.257, 13.157], [2.868, 4.918, 10.253], [2.245, 6.961, 6.212], [9.739, 0.756, 5.426], [1.317, 0.817, 11.557], [6.506, 10.279, 10.695], [4.377, 3.445, 6.993], [8.325, 4.834, 6.774], [2.793, 5.748, 7.14], [3.972, 4.904, 6.361], [1.731, 2.239, 9.064], [9.006, 8.667, 5.753], [7.446, 0.65, 16.331], [8.185, 9.968, 15.548], [6.05, 4.673, 9.002], [7.687, 0.458, 11.593], [5.438, 9.182, 6.83], [8.047, 7.608, 6.55], [8.058, 1.578, 7.196], [2.606, 2.75, 11.642], [3.652, 7.155, 11.196], [2.16, 9.079, 7.963], [0.265, 2.458, 7.002], [9.608, 6.411, 8.785], [4.755, 3.789, 8.554], [7.024, 3.891, 10.001], [3.213, 4.976, 12.785], [10.555, 10.312, 11.263], [3.973, 8.956, 6.154], [5.72, 3.996, 12.276], [6.451, 1.424, 7.074], [7.289, 2.009, 11.812], [9.569, 4.354, 14.98], [10.213, 9.863, 7.633], [9.71, 5.34, 11.83], [0.654, 4.534, 11.76], [1.187, 9.284, 5.555], [5.448, 5.94, 9.792], [4.576, 3.828, 13.403], [9.506, 5.06, 7.886], [9.504, 6.087, 10.388], [9.723, 5.976, 14.788], [5.422, 9.258, 8.473], [1.712, 4.614, 7.612], [3.032, 2.526, 6.88], [6.487, 8.022, 6.423], [5.645, 2.652, 6.362], [3.847, 6.177, 9.922], [9.346, 2.083, 6.336], [3.34, 6.514, 8.453], [2.411, 8.58, 6.427], [6.914, 4.845, 7.621], [7.955, 10.321, 13.015], [8.411, 7.38, 8.159], [0.642, 9.397, 10.094], [9.151, 0.451, 10.808], [2.223, 4.295, 11.556], [0.404, 7.352, 8.556], [8.251, 6.157, 5.837], [1.647, 2.975, 7.634], [6.047, 0.08, 6.27], [3.31, 6.822, 12.752], [5.942, 1.275, 8.607], [7.133, 3.563, 11.568], [10.173, 9.781, 6.012], [5.397, 0.046, 9.522], [8.738, 3.546, 5.852], [3.953, 0.484, 10.123], [0.667, 8.96, 8.576], [3.936, 2.393, 13.674], [10.427, 9.489, 12.64], [2.343, 10.18, 13.999], [5.518, 6.967, 16.389], [2.282, 5.316, 21.954], [9.28, 5.31, 21.96], [0.531, 1.175, 21.662], [0.536, 7.9, 23.055], [7.315, 9.214, 19.378], [5.786, 10.443, 19.894], [7.534, 6.425, 21.675], [9.504, 0.912, 18.227], [7.534, 1.176, 21.669], [5.785, 6.756, 23.486], [0.515, 3.896, 21.471], [4.032, 2.647, 23.055], [9.323, 10.054, 19.823], [2.281, 1.507, 23.472], [2.394, 2.772, 19.582], [5.779, 3.944, 23.44], [5.608, 8.041, 19.229], [2.291, 9.2, 23.418], [4.05, 9.149, 21.467], [0.527, 2.648, 23.054], [0.39, 6.574, 15.755], [4.041, 7.902, 23.054], [1.242, 4.393, 17.394], [9.286, 9.197, 23.432], [7.945, 7.831, 18.047], [2.287, 6.76, 23.478], [2.274, 3.946, 23.421], [5.786, 10.561, 21.95], [0.784, 8.922, 19.325], [9.282, 1.502, 23.48], [4.035, 1.176, 21.66], [5.791, 9.198, 23.43], [7.67, 3.862, 19.391], [2.046, 1.558, 13.504], [5.785, 5.311, 21.963], [4.431, 7.09, 13.812], [4.096, 3.846, 19.29], [0.268, 7.246, 18.283], [6.12, 6.41, 18.117], [5.777, 1.501, 23.478], [10.547, 9.731, 17.649], [2.227, 10.257, 19.852], [7.53, 2.648, 23.062], [4.103, 5.591, 18.277], [9.282, 10.561, 21.953], [1.775, 2.981, 15.008], [9.289, 6.754, 23.484], [4.04, 3.897, 21.474], [0.468, 2.067, 17.518], [4.038, 6.424, 21.67], [10.357, 2.688, 15.702], [1.994, 5.31, 19.72], [5.949, 5.068, 19.88], [5.722, 2.643, 18.83], [9.273, 3.945, 23.438], [7.528, 3.894, 21.477], [2.284, 10.565, 21.947], [9.237, 2.444, 19.438], [0.532, 6.422, 21.669], [4.051, 9.462, 19.298], [8.465, 6.785, 15.403], [0.682, 3.621, 19.301], [9.294, 4.962, 19.841], [10.422, 9.003, 15.007], [7.399, 4.873, 17.719], [2.107, 6.25, 17.889], [2.958, 5.641, 15.969], [0.53, 9.147, 21.469], [7.538, 7.901, 23.062], [9.588, 7.965, 16.671], [7.54, 9.146, 21.472], [1.152, 8.83, 13.779], [9.312, 10.159, 14.127], [2.61, 3.918, 16.288], [4.502, 6.176, 15.297], [3.799, 3.024, 17.178], [10.446, 1.27, 14.242], [6.047, 1.347, 16.074], [7.558, 10.672, 17.919], [4.219, 10.682, 17.721], [2.542, 1.468, 10.348], [8.458, 4.34, 12.092], [2.651, 8.114, 18.569], [1.894, 7.422, 13.121], [3.289, 10.251, 15.896], [8.622, 1.827, 16.45], [5.0, 1.757, 17.444], [5.051, 4.57, 14.73], [7.196, 4.502, 15.507]]}, "run_times": ["melt and quench of 2 cells with the learned potential PET-MAD, 64 runs (162 atoms): 2,179 to 6,500 s each on 4 vCPUs (AMD EPYC, Intel Xeon).", "r²SCAN relaxation, 127 runs (162 atoms): 92 to 948 s each on 16 vCPUs (AMD EPYC, Intel Xeon).", "HSE06 single point, 4 runs (162 atoms): 328 to 1,134 s each on 16 vCPUs (AMD EPYC, Intel Xeon)."]}